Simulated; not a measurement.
{"formula": "SrNiSn3", "space_group": "Cmmm", "property": "Mössbauer parameters", "of": {"nucleus": "119Sn"}, "method": {"name": "r²SCAN", "program": "dft", "known_error": "In our tests its isomer shifts missed 27 measured ones by 0.12 mm/s on average, and its splittings were typically a quarter off, and too large for tin(II)."}, "notes": ["The parameters are for atoms at rest. Velocities are for the γ ray of 23.87 keV. The splitting has the sign of eQVzz, for the excited level's tabulated quadrupole moment Q of −132 mb (Stone, IAEA, INDC(NDS)-0833, 2021). A site's number counts its element's sites in the structure's order.", "The isomer shift is against CaSnO₃ or SnO₂, from the density at the nucleus by a straight line that is fitted to the measured shifts of 27 sites. How well it ranks similar crystals hasn't been tested.", "Spin–orbit coupling is left out, which can move the gradients at and beside Sn. In our tests it moved some heavy elements' by next to nothing, and Bi's in Bi₂Se₃ by over half."], "values": {"sites": {"Sn1": {"isomer_shift_mm_per_s": 2.0, "quadrupole_splitting_mm_per_s": -1.43, "Vzz_1e21_V_per_m2": 17.1, "asymmetry": 0.24, "Vzz_axis": "along a"}, "Sn2": {"isomer_shift_mm_per_s": 2.01, "quadrupole_splitting_mm_per_s": -1.47, "Vzz_1e21_V_per_m2": 17.7, "asymmetry": 0.06, "Vzz_axis": "along c"}, "Sn3": {"isomer_shift_mm_per_s": 1.97, "quadrupole_splitting_mm_per_s": -0.83, "Vzz_1e21_V_per_m2": 9.97, "asymmetry": 0.21, "Vzz_axis": "along a"}}, "mean_isomer_shift_mm_per_s": 1.99}, "structure": {"cell": {"a": 4.531, "b": 24.213, "c": 4.579}, "sites": [["Sr", "4i", 0, 0.1686, 0], ["Ni", "4j", 0, 0.3911, 0.5], ["Sn", "4i", 0, 0.4408, 0], ["Sn", "4j", 0, 0.0594, 0.5], ["Sn", "4j", 0, 0.2865, 0.5]], "relaxed_in": "r²SCAN", "starting_structure": "a calculated one from the Alexandria database"}, "ground_state": {"method": "r²SCAN", "program": "dft", "energy_above_hull_meV_per_atom": 2, "magnetic_order": "none"}, "notes_on_the_results": {"notes": ["By Löwdin's projections, Sn1's valence shell holds 1.42 s and 2.68 p electrons, of which the p orbital along the axis of Vzz holds 0.79 electrons, and the two across it 0.94 each on average; Sn2's valence shell holds 1.43 s and 2.69 p electrons, of which the p orbital along the axis of Vzz holds 0.79 electrons, and the two across it 0.95 each on average; Sn3's valence shell holds 1.33 s and 2.89 p electrons, of which the p orbital along the axis of Vzz holds 0.85 electrons, and the two across it 1.02 each on average. These counts move charge from anions to cations, so they compare only between sites with like neighbours, and to about 0.03 electron. In our tests an imbalance of under 0.2 electron followed the gradient poorly. In a few test crystals an s electron was worth about +3.6 mm/s of shift, and a p electron −0.4."]}, "run_times": {"this_property": ["r²SCAN single point with electric field gradients, 2 runs (10 atoms): 22 s (800 k-points) and 46 s (1,600 k-points) on 16 vCPUs (AMD EPYC).", "r²SCAN single point (10 atoms, 432 k-points): 19 s on 16 vCPUs (AMD EPYC).", "Together these used 23 vCPU-minutes."]}}